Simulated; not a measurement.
{"property": "capture of carriers at a defect's level", "host": "silicon", "formula": "Si", "space_group": "Fd-3m", "defect": "N on a site of Si next to an interstitial Ni", "symbol": "N_Si–Ni_i", "level": "(+1/0)", "series": ["Capture at the levels of N_Si–Ni_i in silicon", "Capture at the (+1/0) level of N_Si in silicon, alone and with a neighbouring defect", "Capture at the (+1/0) level of Ni_i in silicon, alone and with a neighbouring defect"], "method": "Every value is calculated by DFT, and not measured, in our plane-wave PAW DFT code. Each is under its method's name: the screened hybrid HSE06; DD-r²SCAN, which is r²SCAN with a share of 1/ε∞ = 0.089 of unscreened exact exchange; the middle-range hybrid HISS; or plain r²SCAN, whose gap is too narrow. The cell has 216 sites, on r²SCAN's lattice, with a shifted 2×2×2 k-mesh and smooth cutoffs centred on 480 eV (HSE06 and HISS) and 510 eV (DD-r²SCAN and r²SCAN). Each charge's start came from a search of many sites, shapes and spins in r²SCAN and HSE06, on an earlier build. HSE06 relaxed those starts. To find two states that a downhill path joins, one charge's structure is then given the other charge and relaxed. Each method relaxed both states at those spins, and followed each along the line through the minima, with closed shells kept unpolarised. Lower electronic states were searched for at both minima's structures, and not at the other points. The points take a looser SCF tolerance than the default, which moved a test's energy by under 0.2 meV. Where the carrier leaves its orbital on the defect, the difference of the two curves is extended as a straight line. Levels have Kumagai and Oba's correction (Phys. Rev. B 89, 195205), and count from that method's own band edges. Cross-sections follow Alkauskas, Yan and Van de Walle (Phys. Rev. B 90, 075202), on each method's anharmonic curves. All take HSE06's electron–phonon coupling with the bands within 26 meV of the edge, uncorrected for the cell's charge, and a point charge's Sommerfeld factor at HSE06's harmonic mean mass. That analysis is by our own code. There is no spin–orbit coupling, dispersion term, vibrational entropy or narrowing of the gap by vibrations.", "lab_check": {"result": "This kind missed most of the marks that were set before it was compared with measurements. Only its levels passed. The figures are HSE06's, mostly for Si, Ge and GaN, and no gate oxide or silicon nitride was checked.", "levels": "Passed in HSE06 and DD-r²SCAN, and missed in the other two. 55 of 57 were found, and missed by 0.13 eV on average (10% of the gap), and by up to 0.67. DD-r²SCAN's missed by 0.13, HISS's by 0.18 and r²SCAN's by 0.28. Differences within a host missed by 0.14 eV, which is 90% of their mean size, though those over 0.2 eV had the right sign in 93% of pairs. The only three in oxides (Ga₂O₃ and ZnO) were all about 0.4 eV too shallow (34 to 71% of their depth). HSE06's gaps of GaN and AlN are 8% too narrow, and the other hybrids' 5 to 16% too wide. Oxides' gaps may be further off.", "relaxation_energies": "Missed. 20 were too large by 0.17 eV on average (53% of the measured mean), as an offset and not a factor, and the other hybrids' were larger still. In GaN about 0.07 eV of that comes from how the measured ones are defined. Changes within a host were good to 28%, and those over 0.1 eV had the right sign in 96% of pairs. Ten phonon energies were 37% too low, largely as they leave out the ions beyond the cell.", "light": "Missed. All 16 energies were too low, by 0.45 eV on average (17%; DD-r²SCAN's missed by 12% and HISS's by 11%) and by up to 1.3 in ZnO, though changes over 0.2 eV within a host all had the right sign. Ten widths in GaN were within 11% on average, but their order was unreliable.", "cross_sections": "Missed badly. 30 of 44 got a value. The 16 that release under three times their relaxation energy were off by a median factor of 10, and by up to 10⁵. The other 14 were off by a median factor of about 6,000, and by up to 10¹⁰ or more, nearly all too low, as were all 7 at attractive centres.", "barriers": "Missed. The cross-sections' own had a value for only 11, which missed by 0.02 eV on average, or as much as their size. Of the 16 classical barriers on the curves, 8 were under 0.1 eV, and the rest were 0.12 to 2.3 eV. So a high barrier or a small cross-section here doesn't show that the real capture is slow."}, "known_error": "A random sample, of 69 levels of 25 defects, was repeated in HSE06 in a cell about twice as large, at one k-point. In gaps over 2 eV the levels moved by 0.3% of the gap on average, the relaxation energies by 1.5% of their mean and the barriers by 5% of theirs. In narrower gaps those were 1.3%, 7% and 27%, the last mostly in a few cases. Cross-sections typically moved under twofold, but at worst by over 10⁵ (in Ge). By the later, fuller set of those repeats, about one in nine distances between the minima, and one in seven Huang–Rhys factors, moved by 10% or more. Searching 26 crossings in all coordinates changed their barriers by about 20% of their mean, and lowered 5 by over 0.1 eV. In a small cell, VASP's HSE06 repeated 172 sums of the two relaxation energies to 0.3% of their mean in the wider gaps, and to 0.5% in the narrower. In one more it ended in another electronic state, and was 55% higher. A barrier that rests on an extended curve is rough. Searching 61 defects again, with three times the random moves, found a lower state at 7 of their 183 stable charges (4%).", "definitions": "Q is the mass-weighted distance along the straight line from the higher charge's minimum (x = 0) to the lower's (x = 1). A charge's relaxation energy is its energy at the other's structure above its own minimum. Its phonon energy is from the cell's curvature along Q about that minimum, and its Huang–Rhys factor counts the phonons in its relaxation. A barrier on the curves is the least classical energy at which the two states meet, with the carrier at its band's edge. Tunnelling or a crossing off the line can make a real activation energy far lower, and a repulsive centre's field adds to it. Marcus's is (released − λ)²/4λ, for the mean relaxation energy λ, where the two are within twofold. A capture is inverted if it releases more than the final charge's relaxation energy. Light's energies are vertical ones, between the level and that band's edge. They're given where they lie in the gap and both charges keep the carrier on the defect, and don't show that it glows. A width is at half height, for a Gaussian. It takes one vibration along the line for all those in the cell, and so is narrower than they would give wherever soft and stiff ones both take part. A cross-section is for direct capture by many phonons alone, into one final structure, and is the coefficient over √(3kT/m), with the density-of-states mass. It leaves out capture through excited or hydrogen-like states, other vibrations, Auger capture and light, so a real one can be far larger. The carrier is taken to be in its band, though many oxides trap holes by themselves. A host's atom between the sites, with an empty site beside it, has sometimes just swung aside by about 1 Å, with its bonds whole. A small v is a vacancy.", "notes_with_values_in_HSE06_unless_they_name_another_method": ["Some of these results are doubtful; see the notes after them."], "band_gap_eV": {"HSE06": 1.14, "DD-r²SCAN": 1.15, "HISS": 1.42, "r²SCAN": 0.77}, "level_above_valence_band_eV": {"HSE06": 0.39, "DD-r²SCAN": 0.37, "HISS": 0.51, "r²SCAN": 0.19}, "distance_between_the_minima_u½Å": {"HSE06": 2.85, "DD-r²SCAN": 2.91, "HISS": 3.28, "r²SCAN": 2.17}, "longest_move_of_an_atom_Å": {"HSE06": 0.26, "DD-r²SCAN": 0.29, "HISS": 0.3, "r²SCAN": 0.2}, "states": [{"charge": 1, "net_spin_μB": 0, "structure_in_HSE06": "One Ni lies between the sites, with 1 N at 1.90 Å and 4 Si at 2.15 to 2.50 Å. One N lies 0.55 Å from a 4-fold site of Si, with 3 Si at 1.88 to 1.92 Å and 1 Ni at 1.90 Å. Those two atoms are 1.90 Å apart.", "relaxation_energy_eV": {"HSE06": 0.34, "DD-r²SCAN": 0.27, "HISS": 0.45, "r²SCAN": 0.2}, "phonon_energy_meV": {"HSE06": 19, "DD-r²SCAN": 16, "HISS": 19, "r²SCAN": 19}, "Huang_Rhys_factor": {"HSE06": 18.0, "DD-r²SCAN": 16.0, "HISS": 23.0, "r²SCAN": 10.0}}, {"charge": 0, "net_spin_μB": 1, "structure_in_HSE06": "One Ni lies between the sites, with 1 N at 2.03 Å and 6 Si at 2.26 to 2.74 Å. One N lies 0.77 Å from a 4-fold site of Si, with 3 Si at 1.84 to 1.89 Å and 1 Ni at 2.03 Å. Those two atoms are 2.03 Å apart.", "relaxation_energy_eV": {"HSE06": 0.25, "DD-r²SCAN": 0.2, "HISS": 0.33, "r²SCAN": 0.15}, "phonon_energy_meV": {"HSE06": 17, "DD-r²SCAN": 16, "HISS": 18, "r²SCAN": 17}, "Huang_Rhys_factor": {"HSE06": 14.0, "DD-r²SCAN": 13.0, "HISS": 18.0, "r²SCAN": 8.7}}], "electron_capture": {"reaction": "N_Si–Ni_i(+1) + e⁻ → N_Si–Ni_i(0)", "centre": "attractive", "energy_released_eV": {"HSE06": 0.75, "DD-r²SCAN": 0.78, "HISS": 0.91, "r²SCAN": 0.58}, "barrier_rests_on_an_extended_curve_in": "HSE06", "barrier_on_the_curves_eV": {"HSE06": "0.5 to 2.3, by where the extension begins", "DD-r²SCAN": "not found, as the level stops moving", "HISS": "not found, as the level stops moving", "r²SCAN": "not found, as the level stops moving"}, "Marcus's_barrier_eV": {"HSE06": 0.17, "DD-r²SCAN": 0.31, "HISS": 0.18, "r²SCAN": 0.23}, "emitted_light_eV": {"HSE06": 0.5, "DD-r²SCAN": 0.58, "HISS": 0.58, "r²SCAN": 0.43}, "its_width_at_0_K_eV": {"HSE06": 0.12, "DD-r²SCAN": 0.1, "HISS": 0.14, "r²SCAN": 0.1}, "absorbed_light_that_frees_the_carrier_eV": {"HSE06": 1.09, "DD-r²SCAN": 1.05, "HISS": 1.36}, "no_cross_section": "The curves give none."}, "hole_capture": {"reaction": "N_Si–Ni_i(0) + h⁺ → N_Si–Ni_i(+1)", "centre": "neutral", "energy_released_eV": {"HSE06": 0.39, "DD-r²SCAN": 0.37, "HISS": 0.51, "r²SCAN": 0.19}, "barrier_rests_on_an_extended_curve_in": "DD-r²SCAN", "barrier_on_the_curves_eV": {"HSE06": 0.0, "DD-r²SCAN": 0.01, "HISS": 0.0, "r²SCAN": 0.0}, "Marcus's_barrier_eV": {"HSE06": 0.01, "DD-r²SCAN": 0.02, "HISS": 0.01, "r²SCAN": 0.0}, "emitted_light_eV": {"HSE06": 0.05, "DD-r²SCAN": 0.1, "HISS": 0.06}, "absorbed_light_that_frees_the_carrier_eV": {"HSE06": 0.64, "DD-r²SCAN": 0.57, "HISS": 0.84, "r²SCAN": 0.34}, "no_cross_section": "No usable electron–phonon coupling was obtained."}, "agreement_between_methods": {"the_level_lies": {"in the gap's lower half": "HSE06, DD-r²SCAN, HISS and r²SCAN"}, "the_electron's_capture_is": {"inverted": "HSE06, DD-r²SCAN, HISS and r²SCAN"}, "the_hole's_capture_is": {"inverted": "HSE06, DD-r²SCAN and HISS", "not inverted": "r²SCAN"}, "range_of_λ_among_the_hybrids_as_percent_of_its_mean": 50}, "atoms_in_HSE06": {"orbital_that_takes_the_carrier": "By Löwdin's projections at x = 0.5 and one k-point, which can make like atoms differ, it has 29% on Ni1 (mostly d), 28% on Si4 (mostly p), 11% on N1 (mostly p) and 6% on Si8 (mostly p), and 5% on the half of the atoms that is furthest from the defect.", "bonds_and_near_distances_that_change_most_Å_from_+1_to_0": ["Si5–Ni1 2.503 → 2.744", "Si7–Ni1 2.870 → 2.654", "Si6–Ni1 2.852 → 2.657", "Ni1–N1 1.903 → 2.033", "Si2–Ni1 2.448 → 2.337", "Si4–Ni1 2.155 → 2.258"], "columns": "atom | place at x = 0, in Å from the defect's middle | move to x = 1, in Å | moments at x = 0 and 1, in μB", "nearest_atoms": ["N1 | -0.08 -0.68 0.67 | 0.08 -0.15 0.15 | 0.00 0.06", "Ni1 | 0.08 0.68 -0.67 | 0.24 -0.08 0.06 | 0.00 0.69", "Si1 | -1.46 -1.58 1.57 | 0.01 -0.04 0.04 | 0.00 0.01", "Si2 | 0.84 -1.65 -0.71 | -0.02 -0.04 0.06 | 0.00 -0.01", "Si3 | 0.84 0.70 1.64 | -0.02 -0.06 0.03 | 0.00 -0.01", "Si4 | -1.97 1.14 -1.15 | 0.15 -0.04 0.04 | 0.00 0.07", "Si5 | -0.37 2.41 -2.42 | -0.11 0.05 -0.04 | 0.00 0.02", "Si6 | 2.24 2.24 0.34 | -0.04 -0.02 -0.02 | 0.00 0.00", "Si7 | 2.24 -0.35 -2.25 | -0.04 0.02 0.02 | 0.00 0.00", "Si8 | -1.81 3.74 -3.75 | 0.01 0.07 -0.07 | 0.00 0.03"]}, "curves_in_HSE06": {"columns": "x | Q in u½Å | the cell's energy in eV above its own minimum, of N_Si–Ni_i(+1) | of N_Si–Ni_i(0). Brackets mark a point that the curve leaves out, as one charge's electrons are changing their state there or before it, and a dash one that wasn't obtained.", "points": ["-2.50 | -7.15 | 2.625 | –", "-1.89 | -5.39 | 1.422 | –", "-1.26 | -3.60 | 0.611 | (1.101)", "-0.63 | -1.79 | 0.147 | 0.592", "0.00 | 0.00 | 0.000 | 0.247", "0.25 | 0.71 | 0.023 | 0.145", "0.50 | 1.43 | 0.089 | 0.067", "0.75 | 2.14 | 0.196 | 0.017", "1.00 | 2.85 | 0.342 | 0.000", "1.71 | 4.89 | 0.947 | 0.159", "2.37 | 6.76 | (1.663) | 0.617", "3.03 | 8.65 | (2.229) | 1.384", "3.86 | 11.02 | – | 2.443"]}, "host_crystal": {"primitive_cell_Å": ["0.0000 2.7221 -2.7221", "-2.7221 -2.7221 0.0000", "0.0000 2.7221 2.7221"], "supercell_matrix": [[-3, -6, -3], [-3, 0, 3], [-3, 0, -3]], "nearest_image_Å": 16.3, "means_over_directions_in_HSE06": {"optical_permittivity": 11.22, "static_permittivity": 11.2}, "masses_of_one_band_and_valley_in_HSE06": {"electron": {"density_of_states": 0.32, "harmonic_mean": 0.26}, "hole": {"density_of_states": 0.57, "harmonic_mean": 0.22}}}, "notes_on_the_results": {"notes_with_values_in_HSE06_unless_they_name_another_method": ["At the other charge's structure N_Si–Ni_i(+1) has a lower electronic state than the one whose values are given: by 0.08 eV in HSE06 (net spin 0 μB) and 0.22 eV in HISS (net spin 0 μB).", "This N_Si–Ni_i(0) lies 0.04 eV above the lowest that was found at that charge. The level between the two charges' lowest states is at 0.35 eV from the valence band's edge.", "When the lowest N_Si–Ni_i(0) was given a hole, it relaxed to a state 0.34 eV above the lowest N_Si–Ni_i(+1).", "In DD-r²SCAN, HISS and r²SCAN the level stops moving along the line before it reaches the conduction band. An excited state, which an extended curve may follow, or other motions could still take it there, so this doesn't show that electrons are captured slowly."]}, "run_times": ["HSE06 relaxation and search for lower electronic states in our DFT code, 4 runs (217 atoms): 51 to 112 s each on one H100.", "HSE06 in our DFT code: both charges' relaxations, the points of both curves, and the searches for lower electronic states (217 atoms): 695 s on one H100.", "HSE06 relaxation of the perfect supercell, and band edges in the primitive cell, in our DFT code (216 atoms): 28 s on one H200.", "HSE06 electron–phonon couplings with the band edges in our DFT code (217 atoms): 622 s on one H100.", "DD-r²SCAN in our DFT code: both charges' relaxations, the points of both curves, and the searches for lower electronic states (217 atoms): 887 s on one H100.", "DD-r²SCAN relaxation of the perfect supercell, and band edges in the primitive cell, in our DFT code (216 atoms): 21 s on one H200.", "HISS in our DFT code: both charges' relaxations, the points of both curves, and the searches for lower electronic states (217 atoms): 1,078 s on one H100.", "HISS relaxation of the perfect supercell, and band edges in the primitive cell, in our DFT code (216 atoms): 29 s on one H200.", "r²SCAN in our DFT code: both charges' relaxations, the points of both curves, and the searches for lower electronic states (217 atoms): 5,038 s on 32 vCPUs (AMD EPYC 9755).", "r²SCAN relaxation of the perfect supercell, and band edges in the primitive cell, in our DFT code (216 atoms): 48 s on 32 vCPUs (AMD EPYC)."]}